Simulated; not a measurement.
{"material": "Hf0.5Zr0.5O2 with La on 6.25% of the cation sites and compensating vacancies on 1.56% of the O sites, as a (111) film at 0% biaxial strain", "series": ["Hf0.5Zr0.5O2 with 2 X on cation sites and 1 anion vacancy, in a cell of 32 formula units, as a (111) film at 0% strain: the element X changes", "Fluorite oxides with 2 La on cation sites and 1 anion vacancy, in a cell of 32 formula units, as a (111) film at 0% strain: the host changes", "Hf0.5Zr0.5O2 with 2n La on cation sites and n anion vacancies, in a cell of 32 formula units, as a (111) film at 0% strain: the number n changes", "Hf0.5Zr0.5O2 with 2 La on cation sites and 1 anion vacancy, in a cell of 32 formula units, as a (111) film: the strain changes"], "method": "Plane-wave PAW DFT in our DFT code, with static nuclei, in a neutral periodic cell of 32 formula units, Hf15Zr15La2O63. Structures were searched with the learned potential PET-MAD, which also proposed the steps, and relaxed on r²SCAN+rVV10's forces at the k-point (¼, ¼, ¼). Values in r²SCAN, PBEsol and LDA are each relaxed again in that functional, on its own lattice, and HSE06's are single points on the r²SCAN+rVV10 structures. Energies, gaps and charges are taken on four k-points that include Γ, after a search for lower electronic states, which also tries spin in the main method, and in the others if the gap is narrow. A gap is between the last filled and the first empty level there, a defect's included. The smooth cutoff is centred at 570 eV, or 510 eV in HSE06. The film is a bulk cell with no surfaces, whose plane is held at this strain from the same composition's stress-free polar phase (positive is tensile). It can stretch and shear out of that plane. The polar phase's long axis is a, its polar and spacer layers alternate along b, and its polar axis is c. Space groups are those of the pure oxides. The starting state was tested for a plateau by relaxing its atoms further, towards 0.001 eV/Å, and then its cell if they moved, and any fall of over 0.5 meV per formula unit was kept. The reversed states and any minimum on a route weren't tested so. The cations are in one fixed quasi-random arrangement. Coordinations are Hoppe's effective ones, with their weighted bond lengths. The dopants' and vacancies' sites aren't searched again in the reversed state, so it can differ in energy. Uniform reversal is a climbing elastic band on which the rows of anions along c are held in step, as is the ions' net shift along a and b. The atoms are otherwise free. A barrier is its top over the starting state. That top wasn't tested for a second unstable direction, so a lower way may lie beside it. The polarisation is half the charge that a reversal moves along c, by Berry phases. Those phases, and the images' and the reversed state's energies, are at (¼, ¼, ¼). The steepest slope is the field along c at which the band's own path would run downhill throughout. Nothing is relaxed in a field, so it only estimates the intrinsic coercive field. Real films switch by nuclei and moving walls, at lower fields. The free path holds no atoms, and its barrier depends on the cell's size. It was searched with PET-MAD, on which its way between the saddles rests. The other methods have only the saddle that is highest in the main one.", "known_errors": ["The checks against measurements give mean differences, for r²SCAN+rVV10 unless another method is named. Our marks were set beforehand. A value's is in brackets, and changes between compositions or stresses have to be within 50% of their size, with 80% going the right way.", "The polarisation by the tetragonal route, against spontaneous ones inferred from Y-doped HfO2 films: 12% off on 3 values (mark 20%). This met our marks.", "That polarisation, against √3 times the remanent one of (111) HfO2 films with Ce, Y or Zr: 2.1 times as large on 5 values (mark 20%); the changes are 46% off; 2 of 2 go the right way. This missed our marks. A remanent value counts only the part of a film that is polar and switches.", "The steepest slope of a uniform reversal's energy against its polarisation, on the route where it's least, against the coercive fields along c of (111) HfO2 films with Ce, Y or Zr: 7.7 times as large on 5 values (mark 50%). This missed our marks. Films switch by nuclei and moving walls.", "Barriers have no measured values. Other dopants weren't checked, nor the effects of vacancies or strain.", "VASP's r²SCAN+rVV10 differs by 4% on 22 barriers (of 74 meV per formula unit on average).", "In undoped crystals, on 24 barriers (of 106 meV per formula unit on average), the differences from the RPA are 5% for r²SCAN+rVV10, 7% for r²SCAN, 5% for PBEsol, 9% for LDA and 12% for HSE06.", "The free path is searched twice, the second time harder, and the lower sound one is kept. ", "Our DFT code warns that the Berry phases' mesh is coarse, but 2×2×4 k-points changed 15 polarisations by 0.3% at most.", "Another quasi-random arrangement of the dopants changed 48 uniform barriers by 11% on average, and 37 meV per formula unit at most."], "doubts": ["Some of these results are doubtful; see the notes after them."], "starting_state": {"r²SCAN+rVV10": {"a_b_c_A": [5.277, 5.068, 5.114], "volume_per_cation_site_A3": 34.19, "by_element": {"La": {"coordination": 6.5, "bond_A": 2.394, "bader_charge_e": 2.14}, "Hf": {"coordination": 6.7, "bond_A": 2.133, "bader_charge_e": 2.73}, "Zr": {"coordination": 6.5, "bond_A": 2.141, "bader_charge_e": 2.68}, "O": {"coordination": 3.3, "bond_A": 2.142, "bader_charge_e": -1.36}}, "mean_anion_shifts_from_fluorite_A": {"tetragonal_along_a": 0.35, "polar_along_c": 0.276, "antipolar_along_c": 0.275}, "mean_stress_in_the_plane_GPa": 0.2}, "gap_eV": {"r²SCAN+rVV10": 3.94, "HSE06": 5.01}}, "uniform_reversal": {"by the tetragonal structure": {"motion": "The threefold oxygens go back through their fluorite sites, and the same layers end polar.", "barrier_meV_per_formula_unit": {"r²SCAN+rVV10": 59.6, "r²SCAN": 56.6, "PBEsol": 52.5, "LDA": 53.3, "HSE06": 53.6}, "polarisation_uC_per_cm2": {"r²SCAN+rVV10": 47.3, "r²SCAN": 45.5, "PBEsol": 47.8, "LDA": 49.5}, "steepest_slope_as_a_field_there_and_back_MV_per_cm": {"r²SCAN+rVV10": [18.4, 10.9], "r²SCAN": [17.4, 10.2], "PBEsol": [17.2, 11.3], "LDA": [18.5, 12.4]}, "reversed_state's_energy_meV_per_formula_unit": {"r²SCAN+rVV10": 45.0, "r²SCAN": 43.1, "PBEsol": 39.4, "LDA": 40.4}, "r²SCAN+rVV10": {"tetragonal_minimum": "a distorted one, in which only 27% of the Hf and Zr that could have eight bonds keep them", "polarisation_normal_to_the_film_uC_per_cm2": 27.5, "anions'_mean_travel_against_the_cations_A": 0.525, "effective_charge_of_an_anion_over_that_travel_e": -1.96, "images": {"charge_switched_uC_per_cm2": [0.0, 4.0, 8.5, 17.6, 29.5, 36.3, 40.0, 43.2, 47.5, 53.6, 59.5, 65.4, 72.8, 76.4, 81.6, 86.6, 90.2, 91.2, 94.7], "energy_meV_per_formula_unit": [0.0, 15.0, 23.9, 30.0, 33.8, 25.8, 21.0, 24.3, 28.6, 35.2, 45.1, 54.8, 59.5, 58.9, 56.0, 53.0, 53.8, 56.0, 45.0], "largest_force_left_eV_per_A": 0.05}}, "top": {"r²SCAN+rVV10": {"a_b_c_A": [5.26, 5.101, 5.104], "angles_deg": [89.7, 90.3, 89.9], "volume_per_cation_site_A3": 34.24, "by_element": {"La": {"coordination": 7.6, "bond_A": 2.413, "bader_charge_e": 2.15}, "Hf": {"coordination": 6.2, "bond_A": 2.119, "bader_charge_e": 2.73}, "Zr": {"coordination": 6.4, "bond_A": 2.14, "bader_charge_e": 2.69}, "O": {"coordination": 3.2, "bond_A": 2.138, "bader_charge_e": -1.36}}, "mean_anion_shifts_from_fluorite_A": {"tetragonal_along_a": 0.277, "polar_along_c": -0.118, "antipolar_along_c": -0.084}, "mean_stress_in_the_plane_GPa": -0.8}, "gap_eV": {"r²SCAN+rVV10": 4.44, "HSE06": 5.58}}}, "with the layers changing roles": {"motion": "The spacer layers turn polar as the polar ones turn into spacers. Halfway is the Pbcn structure, or the tetragonal one where the antipolar shift vanishes.", "barrier_meV_per_formula_unit": null, "polarisation_uC_per_cm2": {"r²SCAN+rVV10": 46.5, "r²SCAN": 44.3, "PBEsol": 46.7, "LDA": 49.3}, "reversed_state's_energy_meV_per_formula_unit": {"r²SCAN+rVV10": 29.6, "r²SCAN": 26.7, "PBEsol": 26.8, "LDA": 29.4}, "no_field": "The r²SCAN+rVV10 band left this route.", "antipolar_shift_near_halfway_A": {"r²SCAN+rVV10": 0.07, "r²SCAN": 0.06, "PBEsol": 0.05, "LDA": 0.03}, "r²SCAN+rVV10": {"polarisation_normal_to_the_film_uC_per_cm2": 27.0, "anions'_mean_travel_against_the_cations_A": 0.515, "effective_charge_of_an_anion_over_that_travel_e": -1.96, "images": {"charge_switched_uC_per_cm2": [0.0, 6.3, 14.5, 25.0, 38.8, 28.3, 33.5, 39.5, 62.5, 69.7, 78.0, 86.0, 92.9], "energy_meV_per_formula_unit": [0.0, 6.2, 25.4, 44.2, 51.1, 47.3, 50.4, 51.1, 53.3, 50.3, 41.5, 34.0, 29.6], "largest_force_left_eV_per_A": 0.06}}, "top": {"r²SCAN+rVV10": {"a_b_c_A": [5.239, 5.104, 5.102], "angles_deg": [89.6, 90.5, 90.1], "volume_per_cation_site_A3": 34.11, "by_element": {"La": {"coordination": 7.1, "bond_A": 2.391, "bader_charge_e": 2.14}, "Hf": {"coordination": 6.3, "bond_A": 2.125, "bader_charge_e": 2.73}, "Zr": {"coordination": 6.4, "bond_A": 2.138, "bader_charge_e": 2.69}, "O": {"coordination": 3.2, "bond_A": 2.139, "bader_charge_e": -1.36}}, "mean_anion_shifts_from_fluorite_A": {"tetragonal_along_a": 0.285, "polar_along_c": -0.064, "antipolar_along_c": 0.083}, "mean_stress_in_the_plane_GPa": -1.1}, "gap_eV": {"r²SCAN+rVV10": 4.11, "HSE06": 5.21}}}, "across the cation planes": {"motion": "The threefold oxygens go on through a plane of cations, by the Pbcm structure. That moves charge the opposite way to the other two routes.", "barrier_meV_per_formula_unit": {"r²SCAN+rVV10": 137.3, "r²SCAN": 147.7, "PBEsol": 138.4, "LDA": 137.0, "HSE06": 163.8}, "polarisation_uC_per_cm2": {"r²SCAN+rVV10": 65.4, "r²SCAN": 66.7, "PBEsol": 65.7, "LDA": 65.4}, "steepest_slope_as_a_field_there_and_back_MV_per_cm": {"r²SCAN+rVV10": [16.7, 15.6], "r²SCAN": [17.3, 16.3], "PBEsol": [17.2, 16.1], "LDA": [17.9, 16.7]}, "reversed_state's_energy_meV_per_formula_unit": {"r²SCAN+rVV10": 5.6, "r²SCAN": 6.0, "PBEsol": 5.1, "LDA": 4.6}, "r²SCAN+rVV10": {"polarisation_normal_to_the_film_uC_per_cm2": 38.0, "anions'_mean_travel_against_the_cations_A": 0.697, "effective_charge_of_an_anion_over_that_travel_e": -2.03, "images": {"charge_switched_uC_per_cm2": [0.0, 7.5, 17.4, 30.1, 46.4, 64.8, 83.2, 99.5, 113.3, 123.8, 130.7], "energy_meV_per_formula_unit": [0.0, 8.3, 40.7, 82.8, 121.2, 137.1, 122.8, 85.8, 41.0, 12.7, 5.6], "largest_force_left_eV_per_A": 0.03}}, "top": {"r²SCAN+rVV10": {"a_b_c_A": [5.313, 5.013, 5.056], "angles_deg": [91.2, 90.2, 90.2], "volume_per_cation_site_A3": 33.66, "by_element": {"La": {"coordination": 6.6, "bond_A": 2.42, "bader_charge_e": 2.14}, "Hf": {"coordination": 6.2, "bond_A": 2.117, "bader_charge_e": 2.71}, "Zr": {"coordination": 6.0, "bond_A": 2.129, "bader_charge_e": 2.67}, "O": {"coordination": 3.0, "bond_A": 2.118, "bader_charge_e": -1.35}}, "mean_anion_shifts_from_fluorite_A": {"tetragonal_along_a": 0.353, "polar_along_c": 0.616, "antipolar_along_c": 0.615}, "mean_stress_in_the_plane_GPa": 1.2}, "gap_eV": {"r²SCAN+rVV10": 4.03, "HSE06": 5.06}}}}, "lowest_free_path_found": {"search": "PET-MAD relaxed 14 paths, towards 3 reversed states. The one that was kept, by its r²SCAN+rVV10 top, began as the route across the cation planes, taken by single rows of oxygen. It has 11 high summits in PET-MAD, of which r²SCAN+rVV10 refined 1.", "barrier_meV_per_formula_unit": {"r²SCAN+rVV10": 40.7, "r²SCAN": 46.6, "PBEsol": 42.3, "LDA": 40.4, "HSE06": 53.1}, "PET-MAD": {"deepest_well_on_the_way_under_both_polar_states_meV_per_formula_unit": 8}, "r²SCAN+rVV10": {"barrier_eV_per_cell": 1.3, "barrier_over_the_lowest_uniform_one": 0.68, "rows_of_oxygen_at_the_top": {"under a fifth of the way": 4, "on their way": 4, "over four fifths of the way": 0}}, "top": {"r²SCAN+rVV10": {"a_b_c_A": [5.277, 5.045, 5.099], "angles_deg": [90.3, 90.1, 90.3], "volume_per_cation_site_A3": 33.94, "by_element": {"La": {"coordination": 6.3, "bond_A": 2.4, "bader_charge_e": 2.14}, "Hf": {"coordination": 6.6, "bond_A": 2.133, "bader_charge_e": 2.72}, "Zr": {"coordination": 6.5, "bond_A": 2.144, "bader_charge_e": 2.68}, "O": {"coordination": 3.3, "bond_A": 2.14, "bader_charge_e": -1.35}}, "mean_anion_shifts_from_fluorite_A": {"tetragonal_along_a": 0.35, "polar_along_c": 0.476, "antipolar_along_c": 0.48}, "mean_stress_in_the_plane_GPa": 1.4}, "gap_eV": {"r²SCAN+rVV10": 4.15, "HSE06": 5.23}}}, "changes": {"from": "Hf0.5Zr0.5O2 with La on 6.25% of the cation sites and compensating vacancies on 1.56% of the O sites, stress-free", "the barrier to uniform reversal by the tetragonal structure, in meV per formula unit": {"r²SCAN+rVV10": 0.8, "r²SCAN": 1.6, "PBEsol": 0.4, "LDA": 2.7, "HSE06": 1.2, "methods_agree_on_the_sign": "too close to tell"}, "the barrier to uniform reversal across the cation planes, in meV per formula unit": {"r²SCAN+rVV10": 1.2, "r²SCAN": 1.1, "PBEsol": 1.3, "LDA": 2.6, "HSE06": -0.5, "methods_agree_on_the_sign": "too close to tell"}, "the barrier on the lowest free path found, in meV per formula unit": {"r²SCAN+rVV10": 1.1, "r²SCAN": 1.2, "PBEsol": 0.9, "LDA": 1.0, "HSE06": 0.3, "methods_agree_on_the_sign": "too close to tell"}, "the polarisation that reverses by the tetragonal structure, in μC/cm²": {"r²SCAN+rVV10": 0.1, "r²SCAN": 0.0, "PBEsol": 0.1, "LDA": 0.3, "methods_agree_on_the_sign": "too close to tell"}, "the polarisation that reverses across the cation planes, in μC/cm²": {"r²SCAN+rVV10": 0.0, "r²SCAN": 0.0, "PBEsol": 0.0, "LDA": 0.0, "methods_agree_on_the_sign": "too close to tell"}}, "r²SCAN+rVV10_structure_at_the_top_by_the_tetragonal_structure": {"cell_A": [[10.519, 0.07, -0.008], [-0.043, 10.202, -0.008], [-0.043, 0.07, 10.208]], "fractional_positions": {"La": "0.9957 0.0044 0.0212; 0.2586 0.4908 0.2682", "Hf": "0.9899 0.9996 0.5238; 0.9997 0.2588 0.7739; 0.9922 0.5027 0.5274; 0.0144 0.7450 0.2787; 0.2462 0.2439 0.5316; 0.2444 0.7393 0.5289; 0.5137 0.2559 0.2855; 0.4969 0.2616 0.7789; 0.5104 0.5111 0.0188; 0.4973 0.5049 0.5325; 0.5129 0.7404 0.2818; 0.7571 0.0143 0.7695; 0.7375 0.2518 0.0316; 0.7494 0.2449 0.5290; 0.7360 0.7515 0.0274", "Zr": "0.0099 0.2432 0.2811; 0.9932 0.5136 0.0274; 0.0040 0.7482 0.7714; 0.2482 0.9915 0.2805; 0.2587 0.0106 0.7789; 0.2364 0.2522 0.0181; 0.2519 0.5075 0.7804; 0.2513 0.7621 0.0244; 0.5105 0.9916 0.0024; 0.4893 0.0052 0.5220; 0.4997 0.7491 0.7662; 0.7546 0.0062 0.2753; 0.7607 0.5014 0.2769; 0.7597 0.5058 0.7809; 0.7415 0.7436 0.5252", "O": "0.1549 0.1285 0.1569; 0.1006 0.1008 0.3951; 0.1494 0.1061 0.6402; 0.1177 0.1361 0.8845; 0.0903 0.3671 0.1335; 0.1517 0.3421 0.3936; 0.0911 0.3588 0.6323; 0.1511 0.3763 0.8869; 0.1417 0.6265 0.1261; 0.1021 0.6121 0.3979; 0.1456 0.6072 0.6396; 0.1017 0.6204 0.8851; 0.1137 0.8633 0.1528; 0.1668 0.8509 0.3879; 0.0806 0.8506 0.6215; 0.1556 0.8690 0.8815; 0.3624 0.2983 0.1603; 0.3533 0.1287 0.3988; 0.3996 0.1266 0.6613; 0.3618 0.1268 0.9186; 0.4176 0.3761 0.4067; 0.3437 0.3738 0.6506; 0.4010 0.3860 0.9019; 0.4050 0.6349 0.1385; 0.3706 0.6417 0.4062; 0.3927 0.6239 0.6513; 0.3539 0.6338 0.8958; 0.3425 0.9255 0.1119; 0.4177 0.8927 0.3644; 0.3348 0.8838 0.6268; 0.4033 0.8825 0.8717; 0.6204 0.1200 0.1393; 0.6046 0.1058 0.3890; 0.6468 0.1116 0.6328; 0.6073 0.1298 0.8838; 0.5952 0.3757 0.1457; 0.6656 0.3528 0.3844; 0.5947 0.3629 0.6415; 0.6493 0.3818 0.8976; 0.6508 0.6187 0.1491; 0.6095 0.6038 0.3996; 0.6436 0.6156 0.6510; 0.6043 0.6319 0.8982; 0.5788 0.8512 0.1240; 0.6679 0.8468 0.3676; 0.5809 0.8546 0.6195; 0.6495 0.8809 0.8840; 0.8729 0.1499 0.1523; 0.8539 0.1308 0.3995; 0.9000 0.1335 0.6448; 0.8464 0.1509 0.8858; 0.8376 0.3995 0.1227; 0.9107 0.3856 0.3834; 0.8427 0.3833 0.6374; 0.9092 0.3967 0.8791; 0.8966 0.6393 0.1583; 0.8573 0.6282 0.4084; 0.8929 0.6281 0.6554; 0.8506 0.6355 0.9087; 0.8227 0.8941 0.1208; 0.9180 0.8943 0.3603; 0.8260 0.8993 0.6051; 0.8954 0.8884 0.8487"}}, "notes_on_the_results": {"doubts": ["In r²SCAN+rVV10 the band with the layers changing roles doubles back, so its top (53.4 meV per formula unit) isn't counted as this route's barrier, and nor are the other methods'."]}, "run_times": ["tighter r²SCAN+rVV10 relaxations of the phases in our DFT code, 6 runs (95 atoms): 74 to 269 s each on 8 vCPUs (AMD EPYC, Intel Xeon).", "one route's r²SCAN+rVV10 relaxations and elastic bands in our DFT code, with starts and steps from PET-MAD, 5 runs (95 atoms): 718 to 2,019 s each on 8 vCPUs (AMD EPYC, Intel Xeon).", "a search for paths with PET-MAD, and its r²SCAN+rVV10 saddles in our DFT code, 2 runs (95 atoms): 2,113 to 2,345 s each on 16 vCPUs (AMD EPYC, Intel Xeon).", "r²SCAN+rVV10 single points in our DFT code, with a search for lower electronic states and Bader charges (95 atoms): 5,188 s on 8 vCPUs (Intel Xeon).", "the phases, bands and saddle relaxed again in r²SCAN, in our DFT code, with steps from PET-MAD (95 atoms): 2,922 s on 8 vCPUs (Intel Xeon).", "tighter r²SCAN relaxations of the phases in our DFT code (95 atoms): 362 s on 8 vCPUs (AMD EPYC).", "r²SCAN single points in our DFT code, with a search for lower electronic states (95 atoms): 2,399 s on 8 vCPUs (Intel Xeon).", "the phases, bands and saddle relaxed again in PBEsol, in our DFT code, with steps from PET-MAD (95 atoms): 4,584 s on 8 vCPUs (Intel Xeon).", "tighter PBEsol relaxations of the phases in our DFT code (95 atoms): 640 s on 8 vCPUs (Intel Xeon).", "PBEsol single points in our DFT code, with a search for lower electronic states (95 atoms): 332 s on 8 vCPUs (Intel Xeon).", "the phases, bands and saddle relaxed again in LDA, in our DFT code, with steps from PET-MAD (95 atoms): 5,477 s on 8 vCPUs (Intel Xeon).", "tighter LDA relaxations of the phases in our DFT code (95 atoms): 180 s on 8 vCPUs (Intel Xeon).", "LDA single points in our DFT code, with a search for lower electronic states (95 atoms): 322 s on 8 vCPUs (Intel Xeon).", "HSE06 single points in our DFT code, with a search for lower electronic states (95 atoms): 2,778 s on 16 vCPUs (AMD EPYC).", "r²SCAN+rVV10 single points in our DFT code, with a search for lower electronic states and Berry phases (95 atoms): 2,721 s on 8 vCPUs (AMD EPYC).", "r²SCAN single points in our DFT code, with a search for lower electronic states and Berry phases (95 atoms): 2,656 s on 8 vCPUs (AMD EPYC).", "PBEsol single points in our DFT code, with a search for lower electronic states and Berry phases (95 atoms): 963 s on 8 vCPUs (Intel Xeon).", "LDA single points in our DFT code, with a search for lower electronic states and Berry phases (95 atoms): 978 s on 8 vCPUs (Intel Xeon)."]}